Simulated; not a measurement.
{"formula": "Y3Fe8Co", "space_group": "R-3m", "property": "magnetic moments under pressure", "method": {"name": "r²SCAN, from cells of slightly less and more volume with the shape and atoms relaxed, at 0 K", "program": "dft", "known_error": "In our tests of r²SCAN on three strongly magnetic metals, the net moment's fall with pressure was within 12% of the measured one in two of them, but three times too small in YFe₂, and in 29 crystals whose d ln m/d ln V was 1 or more, another meta-GGA found no magnetic order in half, and typically differed by a factor of two in the rest."}, "notes": ["The remaining notes are on the crystal's structure and ground state.", "r²SCAN puts the magnetic metals Cr, Fe and Co too low in energy beside many of their compounds, so one that has been made can seem unstable, most of all where that element is among its competing phases.", "r²SCAN can give a metal moments that are too large, or that the real one lacks, and can choose the wrong order."], "values": {"log_moment_slope_with_log_volume": 0.71, "hydrostatic_bulk_modulus_GPa": 111}, "structure": {"cell": {"a": 5.179, "c": 24.217}, "sites": [["Y", "3a", 0, 0, 0], ["Y", "6c", 0, 0, 0.1422], ["Fe", "6c", 0, 0, 0.3327], ["Fe", "18h", 0.1657, 0.8343, 0.4144], ["Co", "3b", 0, 0, 0.5]], "relaxed_in": "r²SCAN", "starting_structure": "a calculated one from the Open Quantum Materials Database"}, "ground_state": {"method": "r²SCAN", "program": "dft", "energy_above_hull_meV_per_atom": 21, "magnetic_order": "ferromagnetic"}, "notes_on_the_results": {"notes": ["With 2% less and more volume (steps of 0.02 in ln V), and the shape and atoms relaxed, in the same magnetic order, the pressure changes by +2.28 and −2.14 GPa, which is a bulk modulus of 111 GPa. Each 1% of volume changes a by 0.38% and c by 0.24%.", "The integral of the spin density's size, which is 2.32 μB per atom, changes by −1.45% when squeezed and by +1.39% when stretched, so d ln m/d ln V is 0.71. The net moment changes by −0.187 and +0.159 μB per formula unit."]}, "run_times": {"this_property": ["r²SCAN relaxation in a fixed cell, 7 runs (12 atoms, 500 k-points, spin-polarised): from 17 s (1 step) to 57 s (3 steps) on 16 vCPUs, summing to 3.2 min."]}}